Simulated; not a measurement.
{"material": "amorphous Zr₀.₆Si₀.₄O₂ on 4H-SiC", "family": "amorphous insulators on GaN and silicon carbide", "design": {"channel": "4H-SiC", "host": "Zr", "guest": "Si", "share": 0.4, "nitrogen": 0}, "what": "one cell of amorphous Zr₀.₆Si₀.₄O₂", "formula": "Zr21O70Si14", "method": "Quenched from the melt with the learned potential PET-MAD, which also gave the vibrations, and relaxed with its cell in r²SCAN (our DFT code). The gap with vibrations is from one snapshot, so its difference from the gap at rest is noisy. A gap is at Γ. It passes over one filled level for every 20 anions, and up to as many empty ones that are spread over fewer than ten atoms. The optical permittivity is from r²SCAN in VASP.", "check_against_measurements": {"summary": "Barriers for holes were compared with 18 photoemission values from three groups, mostly of simple oxides on GaN. A change of insulator within one group's values was 0.63 eV off, against 1.03 eV for predicting no change, but among the metal oxides alone it was hardly better than predicting no change. Barriers for electrons failed the same check (1.6 eV off, no better than no change), and oxynitrides, the interface's own dipole and the other properties are unchecked.", "properties": {"barrier for holes": {"bar": "missed, with an error in a change of 0.63 eV, where 0.5 was allowed and predicting no change gives 1.03", "least_change_taken_as_resolved": "0.65 eV"}}, "failed": {"barrier for electrons": "an error in a change of 1.63 eV, against a bar of 0.50 and 1.60 for predicting no change"}}, "known_limit": "Against 12 measured cases on GaN and SiC, ten of this method's conduction edges were within about 0.8 eV, as often high as low. MgO's was about 3 eV too low, and that of an oxide of Al and Ti 1.5 eV too high. So a change in the barrier for electrons between insulators was no better than predicting none.", "caveats": ["By our own rule, a cell is partly crystallised if its cations' strongest Bragg peak is over half a perfect crystal's. Glassy ones have 0.15 to 0.4 of it, and some lie between.", "The hybrid's gaps of these glasses can miss those of real films by about 2 eV either way. Silica's is 9.9 eV against a measured 8.9 (Afanas'ev and Stesmans, 2000), and MgO's barriers on GaN are 2.3 eV for holes and 0.1 for electrons, against a measured 1.2 and 2.8 (Supardan and colleagues, 2019)."], "quench_ps": 13.8, "partly_crystallised": false, "density_g_cm3": 3.814, "optical_permittivity_zz": 3.302, "gap_ev": {"r2scan": 4.545, "hse06": 5.657, "dielectric_dependent_pbe0": 6.949, "dielectric_dependent_pbe0_with_vibrations": 6.859}, "cations": {"Si": {"anions_around": 4.0, "median_bond_angstrom": 1.621}, "Zr": {"anions_around": 6.048, "median_bond_angstrom": 2.121}}, "largest_force_left_ev_angstrom": 0.057, "structure_from_learned_potential": {"lattice_angstrom": [[11.521, 0.0, 0.0], [0.0, 11.521, 0.0], [0.0, 0.0, 11.521]], "sites_fractional": [["O", 0.741, 0.3808, 0.2642], ["Si", 0.3006, 0.807, 0.3269], ["Zr", 0.9776, 0.8428, 0.3329], ["O", 0.2321, 0.4903, 0.7243], ["Si", 0.38, 0.761, 0.8798], ["Si", 0.8208, 0.2428, 0.4987], ["O", 0.1313, 0.5554, 0.2237], ["O", 0.9685, 0.0454, 0.2073], ["O", 0.1344, 0.9184, 0.0991], ["O", 0.6221, 0.0052, 0.6357], ["O", 0.914, 0.1284, 0.9529], ["O", 0.7534, 0.9894, 0.837], ["O", 0.8232, 0.9158, 0.3549], ["Zr", 0.5551, 0.9754, 0.7952], ["O", 0.8779, 0.7934, 0.8883], ["Zr", 0.4609, 0.2313, 0.7286], ["Si", 0.2425, 0.8339, 0.0783], ["Zr", 0.9926, 0.0295, 0.5941], ["Si", 0.6298, 0.8929, 0.085], ["Si", 0.6171, 0.6539, 0.4224], ["O", 0.7701, 0.9245, 0.104], ["O", 0.0643, 0.6266, 0.7746], ["O", 0.9759, 0.6879, 0.4231], ["O", 0.9437, 0.7817, 0.1817], ["O", 0.2531, 0.4796, 0.4547], ["Si", 0.7239, 0.5187, 0.2408], ["Zr", 0.839, 0.7363, 0.0557], ["O", 0.754, 0.589, 0.9344], ["O", 0.323, 0.8406, 0.1942], ["Zr", 0.6773, 0.42, 0.7994], ["O", 0.3126, 0.2764, 0.6111], ["O", 0.1887, 0.476, 0.027], ["O", 0.9132, 0.9101, 0.6886], ["O", 0.836, 0.6289, 0.6495], ["O", 0.5224, 0.554, 0.4274], ["Zr", 0.9151, 0.5805, 0.8417], ["O", 0.8592, 0.43, 0.7663], ["Zr", 0.1905, 0.3869, 0.8739], ["Zr", 0.389, 0.4939, 0.3398], ["O", 0.0817, 0.3198, 0.7309], ["O", 0.71, 0.8002, 0.7398], ["O", 0.1641, 0.8134, 0.3661], ["O", 0.7034, 0.1692, 0.4844], ["Zr", 0.5854, 0.5819, 0.0075], ["Zr", 0.3395, 0.2045, 0.4471], ["O", 0.39, 0.0638, 0.7587], ["O", 0.4688, 0.8282, 0.7964], ["O", 0.445, 0.6601, 0.9527], ["O", 0.3585, 0.5317, 0.1715], ["Zr", 0.9409, 0.2851, 0.8545], ["O", 0.7356, 0.5884, 0.3694], ["O", 0.048, 0.504, 0.5416], ["O", 0.5773, 0.1516, 0.8437], ["O", 0.0308, 0.0007, 0.43], ["O", 0.4048, 0.8795, 0.3895], ["Zr", 0.9977, 0.496, 0.1191], ["O", 0.6299, 0.5789, 0.735], ["Si", 0.2345, 0.5703, 0.1233], ["Zr", 0.0696, 0.0764, 0.0396], ["O", 0.5951, 0.9968, 0.4042], ["O", 0.9951, 0.4256, 0.9386], ["O", 0.9408, 0.4564, 0.335], ["Zr", 0.8026, 0.0439, 0.2393], ["O", 0.3249, 0.2809, 0.8406], ["O", 0.5696, 0.431, 0.9317], ["O", 0.9029, 0.1784, 0.5929], ["O", 0.4828, 0.1507, 0.5415], ["O", 0.829, 0.5698, 0.1607], ["O", 0.8136, 0.3797, 0.5191], ["O", 0.2659, 0.0783, 0.3575], ["Si", 0.8771, 0.3444, 0.2791], ["Zr", 0.1526, 0.631, 0.4381], ["Zr", 0.1101, 0.1294, 0.3184], ["O", 0.1164, 0.2294, 0.9215], ["O", 0.2781, 0.7019, 0.8049], ["O", 0.5837, 0.9705, 0.9796], ["O", 0.5577, 0.9273, 0.2007], ["O", 0.1555, 0.0119, 0.9001], ["O", 0.9415, 0.3294, 0.1561], ["O", 0.7169, 0.1473, 0.1288], ["O", 0.403, 0.3216, 0.3458], ["O", 0.2135, 0.696, 0.0675], ["O", 0.316, 0.6692, 0.3576], ["Zr", 0.8889, 0.5394, 0.4946], ["Si", 0.6018, 0.0772, 0.5203], ["Si", 0.8207, 0.8758, 0.7887], ["Zr", 0.2245, 0.119, 0.7993], ["O", 0.6502, 0.755, 0.061], ["O", 0.6513, 0.7075, 0.5447], ["O", 0.8804, 0.2245, 0.3612], ["O", 0.138, 0.0776, 0.657], ["O", 0.5899, 0.7621, 0.3395], ["O", 0.1504, 0.1699, 0.1589], ["Si", 0.7025, 0.677, 0.6713], ["Si", 0.1937, 0.6303, 0.7223], ["O", 0.151, 0.2559, 0.4423], ["O", 0.9736, 0.6279, 0.0069], ["Si", 0.5344, 0.8908, 0.335], ["O", 0.5859, 0.3354, 0.6844], ["Zr", 0.1644, 0.3724, 0.5808], ["Zr", 0.7251, 0.1235, 0.9585], ["O", 0.7657, 0.2796, 0.8896], ["O", 0.6013, 0.5425, 0.1814], ["O", 0.1957, 0.6845, 0.5928], ["O", 0.326, 0.8583, 0.9677]]}, "structure_after_r2scan": {"lattice_angstrom": [[11.417, 0.194, 0.459], [0.194, 11.659, 0.074], [0.459, 0.074, 11.239]], "sites_fractional": [["O", 0.7516, 0.3684, 0.2823], ["Si", 0.3031, 0.8108, 0.3201], ["Zr", 0.9899, 0.8639, 0.293], ["O", 0.229, 0.4931, 0.7244], ["Si", 0.373, 0.7641, 0.8639], ["Si", 0.8393, 0.2428, 0.5007], ["O", 0.1435, 0.5526, 0.2325], ["O", 0.931, 0.0232, 0.1843], ["O", 0.1203, 0.9133, 0.1236], ["O", 0.6401, 0.0076, 0.6335], ["O", 0.9093, 0.1332, 0.9422], ["O", 0.7507, 0.9857, 0.8456], ["O", 0.8336, 0.9147, 0.3641], ["Zr", 0.5502, 0.9685, 0.7935], ["O", 0.8631, 0.778, 0.8893], ["Zr", 0.4674, 0.2317, 0.729], ["Si", 0.238, 0.8384, 0.0809], ["Zr", 0.9939, 0.0214, 0.5949], ["Si", 0.6076, 0.8738, 0.084], ["Si", 0.6133, 0.6609, 0.4365], ["O", 0.7492, 0.8995, 0.0947], ["O", 0.0575, 0.6374, 0.766], ["O", 0.9789, 0.683, 0.4145], ["O", 0.9229, 0.7625, 0.1849], ["O", 0.2684, 0.4849, 0.4446], ["Si", 0.7185, 0.5029, 0.2578], ["Zr", 0.818, 0.7199, 0.0643], ["O", 0.7384, 0.5798, 0.9401], ["O", 0.3294, 0.8541, 0.1843], ["Zr", 0.6746, 0.4301, 0.8073], ["O", 0.3285, 0.2831, 0.6083], ["O", 0.1925, 0.485, 0.0268], ["O", 0.9126, 0.8982, 0.6875], ["O", 0.8311, 0.6352, 0.654], ["O", 0.5088, 0.5744, 0.4511], ["Zr", 0.9098, 0.5819, 0.8407], ["O", 0.8624, 0.4337, 0.7647], ["Zr", 0.187, 0.3876, 0.8771], ["Zr", 0.4157, 0.5062, 0.3298], ["O", 0.0948, 0.3092, 0.7284], ["O", 0.6973, 0.8054, 0.751], ["O", 0.1628, 0.8145, 0.3607], ["O", 0.7321, 0.1601, 0.4667], ["Zr", 0.5524, 0.5754, 0.0293], ["Zr", 0.3695, 0.2184, 0.4391], ["O", 0.3906, 0.0671, 0.755], ["O", 0.4565, 0.8317, 0.768], ["O", 0.4451, 0.6709, 0.9405], ["O", 0.378, 0.5386, 0.1462], ["Zr", 0.9419, 0.2909, 0.8513], ["O", 0.7285, 0.5797, 0.3824], ["O", 0.0515, 0.5025, 0.5355], ["O", 0.5727, 0.1429, 0.8486], ["O", 0.0422, 0.0108, 0.4207], ["O", 0.3959, 0.8785, 0.3956], ["Zr", 0.0029, 0.5024, 0.1251], ["O", 0.6191, 0.5833, 0.737], ["Si", 0.2436, 0.5733, 0.1216], ["Zr", 0.0525, 0.0819, 0.0444], ["O", 0.6, 0.9977, 0.4022], ["O", 0.0017, 0.431, 0.9306], ["O", 0.9464, 0.4639, 0.3212], ["Zr", 0.7642, 0.0128, 0.2349], ["O", 0.3227, 0.2781, 0.8421], ["O", 0.5539, 0.4328, 0.9449], ["O", 0.9049, 0.1738, 0.6046], ["O", 0.5077, 0.163, 0.5393], ["O", 0.8142, 0.5562, 0.1611], ["O", 0.8222, 0.3778, 0.5219], ["O", 0.3003, 0.0951, 0.3516], ["Si", 0.894, 0.3434, 0.2809], ["Zr", 0.1533, 0.6318, 0.4254], ["Zr", 0.1357, 0.1392, 0.3363], ["O", 0.11, 0.2315, 0.9295], ["O", 0.2725, 0.6989, 0.8014], ["O", 0.5538, 0.9332, 0.9737], ["O", 0.553, 0.934, 0.2076], ["O", 0.151, 0.0153, 0.9073], ["O", 0.953, 0.3345, 0.1464], ["O", 0.7011, 0.1334, 0.1265], ["O", 0.4353, 0.3358, 0.335], ["O", 0.2136, 0.7018, 0.0792], ["O", 0.3246, 0.6733, 0.3341], ["Zr", 0.8932, 0.5466, 0.493], ["Si", 0.6235, 0.0801, 0.5166], ["Si", 0.8142, 0.8691, 0.7937], ["Zr", 0.2187, 0.1226, 0.7953], ["O", 0.6235, 0.735, 0.0878], ["O", 0.6491, 0.7227, 0.5524], ["O", 0.925, 0.2347, 0.3691], ["O", 0.1348, 0.0674, 0.6584], ["O", 0.5957, 0.768, 0.3457], ["O", 0.135, 0.1613, 0.1673], ["Si", 0.6944, 0.6842, 0.6793], ["Si", 0.1927, 0.6339, 0.7157], ["O", 0.1781, 0.2686, 0.4418], ["O", 0.9664, 0.6246, 0.0066], ["Si", 0.5305, 0.8928, 0.3455], ["O", 0.5934, 0.3379, 0.6971], ["Zr", 0.1805, 0.3839, 0.5774], ["Zr", 0.7202, 0.13, 0.9511], ["O", 0.7598, 0.2858, 0.8901], ["O", 0.588, 0.5216, 0.2146], ["O", 0.2037, 0.6817, 0.5809], ["O", 0.3095, 0.8607, 0.9544]]}, "run_times": ["r²SCAN and HSE06 on the channel's crystal in our DFT code (8 atoms): 8 s on 16 vCPUs (Intel Xeon).", "melt, quench and vibrations of the glass with PET-MAD, 6 runs (105 atoms): 1,181 to 1,304 s each on 4 vCPUs (Intel Xeon).", "r²SCAN relaxation of the glass in our DFT code, 6 runs (105 atoms): 92 to 478 s each on 16 vCPUs (AMD EPYC, Intel Xeon).", "levels of the glass in our DFT code, once with HSE06 and twice with dielectric-dependent PBE0, 6 runs (105 atoms): 206 to 408 s each on 16 vCPUs (AMD EPYC, Intel Xeon).", "melt and quench of the insulator on the channel with PET-MAD, 10 runs (279 atoms): 1,068 to 6,969 s each on 16 vCPUs (AMD EPYC).", "r²SCAN relaxation of the stack in our DFT code, 10 runs (375 atoms): 215 to 533 s each on 16 vCPUs (AMD EPYC, Intel Xeon)."]}